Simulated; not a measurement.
{"defect": "a vacancy of O", "place": "1.6 Å into the amorphous SiO₂ from interface 2, the first interface of SiO₂ with Hf₀.₅Zr₀.₅O₂", "stack": "Hf₀.₅Zr₀.₅O₂/SiO₂ on Si(001)", "series": ["the O vacancy in a stack of Hf₀.₅Zr₀.₅O₂/SiO₂ on Si(001), by its depth at interface 2, the first interface of SiO₂ with Hf₀.₅Zr₀.₅O₂"], "model": "The clean cell has 289 atoms and is 10.9 × 10.9 Å in the plane. It repeats 16 Å of Si, 6 Å of amorphous SiO₂, 10 Å of amorphous Hf₀.₅Zr₀.₅O₂ and 6 Å of amorphous SiO₂, with no vacuum. The cell is a periodic stack of 16 Å of Si(001), at its own r²SCAN lattice in the plane, and 10 Å of amorphous Hf₀.₅Zr₀.₅O₂, of about 7.5 g/cm³, with 6 Å of amorphous SiO₂ between them on each side. The channel's two faces have 24 Si–O and 4 Si–H bonds, and 2 Si–Si between their own atoms. The film has just enough oxygen to close every shell. The learned potentials NEP89 and PET-MAD melted the film and cooled it over about 160 ps, with restraints that kept the faces' chosen bonds, the layers and a small dipole, and kept it from crystallising. It was chosen from several such quenches for a clean gap and a weak field in the channel, in r²SCAN, as HfO₂/SiO₂ on Si(001), whose elements were then changed. r²SCAN made and undid 12 defects in it, to let it settle, and relaxed its atoms and its period. A real interface has many local structures, and this is only one model.", "method": "Plane-wave PAW DFT in our DFT code, with waves that fade out about a cutoff of 510 eV and end at 561, the one k-point (¼, ¼, ¼) and 0.01 eV of Gaussian smearing. The meta-GGA r²SCAN and the screened hybrid HSE06 each relaxed all the atoms, at a fixed lattice. The learned potential PET-MAD, which knows no charge, relaxed 48 starts near this site and proposed 12 forms. Rough neutral single points, and then the relaxed states' orbitals, suggested which charges could be stable with the Fermi level between about -1.6 and 2.7 eV on HSE06's scale below. No charge past ±4 was tried, nor past ±2 in a cell that differs from the clean one only by an O atom or an added H. r²SCAN relaxed the likeliest forms, and some that were built by rule, with the charge +2 or 0. In each charge that it held, it also relaxed any new form among the lowest two that another learned potential found from those forms and 32 or more distortions. That search had two rounds, whose starts and forms are counted together, repeats included. The second had more and other distortions, and handed up to twice as many forms to r²SCAN. HSE06 relaxed the lowest of them and further starts, with the charge 0. Each charge's lowest state was then solved again, in every functional, with a free spin and a search for lower electronic states. A charge counts only if it stays at the defect. Its periodic images are removed by this study's own solution of Komsa and Pasquarello's model, with a Gaussian charge and a fitted dipole between layers of calculated permittivity, lined up at the far atoms. As a check, HSE06 relaxed each state again in a cell of twice the area, without that search. A layer's band edges are calculated apart, in the same functional on a k-mesh, and lined up by the potential at its inner atoms. They are the bulk material's, and lack a thin layer's confinement, though a monolayer's are those of the lone sheet. A crystal's have r²SCAN's shift from spin–orbit coupling, which nothing else has, and a glass's lie in the tails of its bands. No energy has vibrations or temperature.", "known_errors": "Against 10 measured levels of dangling bonds at Si and SiC under SiO₂, HSE06 was 0.58 eV off on average (28% of the gap). That failed our check, as it did no better between like cases than predicting no change. On Si its +1/0 levels were on average 0.31 eV too low (28%), and its 0/−1 levels 0.13 eV too high (12%). On SiC those of a C adatom over a second-layer C, which may not be the measured centre, were 2.01 eV too high (62%). Against 46 measured levels of main-group defects in bulk crystals, placed in the middle of such stacks' channels, HSE06 gave a value for 43, and was 0.13 eV off on average (7% of the gap). That missed our marks, but beat predicting no change between like cases. Against 24 measured levels of transition metals placed likewise, HSE06 was 0.18 eV off on average (13% of the gap). That passed our check. Against 9 measured levels in insulators, which are less surely assigned, HSE06 gave a value for 7, and was 0.54 eV off on average (8% of the insulator's calculated gap), mostly too low. That missed our marks, but beat predicting no change between like cases. Against 36 measured valence offsets at insulators, HSE06 was 0.73 eV off on average (36% of their size), mostly too low. That missed our marks, but beat predicting no change between like cases. HSE06's isotropic hyperfine couplings were a median of 22% from 9 measured ones. That missed our marks, but beat predicting no change between like cases. This stack's HSE06 barrier for holes from Si into amorphous SiO₂, as a mean over its interfaces, is 0.60 eV (13%) under the median of 4 laboratories' measurements. This stack's HSE06 barrier for electrons from the valence edge of Si into amorphous SiO₂, as a mean over its interfaces, is 0.63 eV (15%) under the median of 2 laboratories' measurements. A 4×4 k-mesh moved r²SCAN's formation energies of seven defects by up to 0.03 eV (about 1%) in a stack on Si that is 12 Å wide, and a Si vacancy's by 0.18 eV (about 5%) in one of 11 Å. The search for forms had one round unless the method says two, and it can miss a lower one, above all in a glass. After one round, a harder search put some charge over 0.1 eV lower in r²SCAN in 18 of 70 random defects, by 0.55 eV on average (19% of those formation energies) and up to 1.3. After two, a third round did so in 8 of 50 others, by 0.47 eV on average (23% of those formation energies) and up to 1.0. A state with fewer than two unpaired electrons had our DFT code's light search for lower electronic states, and its standard one lowered none of 180 such states. In 139 defects, VASP's r²SCAN levels on the same structures differed by 0.02 eV on average (0.8% of the first layer's HSE06 gap).", "notes": ["Other charges were tried only in r²SCAN, which gave none that HSE06 took up. This cell can't show a shallow level.", "The defect may have further levels in its own layer's wider gap, since a charge whose orbital lies in the bands of Si can't be kept on it here."], "conventions": "Edges, levels and orbitals count from each functional's own valence edge of Si, where that layer comes nearest to the defect. A formation energy has the Fermi level there, and exchanges atoms with O₂ molecules. Atoms keep their numbers in the clean stack. The near atoms' places count from the defect's centre, with z across the layers. Each is at its periodic image nearest that, so a bond may cross the cell's edge. An IAO charge is an atom's charge in our DFT code's intrinsic atomic orbitals.", "the_site_in_the_clean_stack_in_HSE06": {"atoms": [{"atom": "O262", "bonds_angstrom": ["Si 1.602", "Si 1.631"], "bond_angles_degrees": [136.6], "iao_charge": -0.92}], "distances_between_its_neighbours_angstrom": [3.0]}, "band_edges_eV": {"HSE06": {"Si": {"valence": 0.0, "conduction": 1.13}, "amorphous SiO₂": {"valence": -3.6, "conduction": 3.88}, "amorphous Hf₀.₅Zr₀.₅O₂": {"valence": -3.1, "conduction": 2.2}}, "HISS": {"Si": {"valence": 0.0, "conduction": 1.41}, "amorphous SiO₂": {"valence": -4.1, "conduction": 4.44}, "amorphous Hf₀.₅Zr₀.₅O₂": {"valence": -3.53, "conduction": 2.57}}, "TASK": {"Si": {"valence": 0.0, "conduction": 1.0}, "amorphous SiO₂": {"valence": -3.35, "conduction": 5.15}, "amorphous Hf₀.₅Zr₀.₅O₂": {"valence": -2.84, "conduction": 2.16}}, "r²SCAN": {"Si": {"valence": 0.0, "conduction": 0.76}, "amorphous SiO₂": {"valence": -3.0, "conduction": 3.36}, "amorphous Hf₀.₅Zr₀.₅O₂": {"valence": -2.63, "conduction": 1.59}}, "G₀W₀ from HSE06, in the bulk crystal, on HSE06's scale, with no like correction to the defect's levels": {"known_error": "G₀W₀'s edges aren't shown to be better than the hybrids'. It has no vertex terms or vibrations, its gap of Si is 1.41 eV, or 26% over the 1.12 measured at room temperature, and a start from r²SCAN made seven crystals' gaps 6 to 15% narrower.", "Si": {"valence": -0.55, "conduction": 0.86}}}, "lowest held charges as the Fermi level rises through the gap of Si": {"HSE06": ["0"], "HISS": ["0"], "TASK": ["0"], "r²SCAN": ["0"]}, "charge_states": [{"charge": "0", "formation_energy_eV": {"HSE06": 5.07, "HISS": 5.5, "r²SCAN": 5.21}, "in_HSE06": {"net_spin_moment_mu_B": 0, "atoms": [{"atom": "Si189", "bonds_angstrom": {"O156": 1.611, "O121": 1.636, "O163": 1.699, "Si138": 2.379}, "bond_angles_degrees": [88.8, 109.4, 111.0, 113.8, 115.1, 115.9], "iao_charge": 1.29, "iao_charge_in_the_clean_stack": 1.79}, {"atom": "Si138", "bonds_angstrom": {"O289": 1.607, "O164": 1.609, "O201": 1.65, "Si189": 2.379}, "bond_angles_degrees": [99.4, 103.1, 107.8, 108.1, 117.3, 121.6], "iao_charge": 1.42, "iao_charge_in_the_clean_stack": 1.8}, {"atom": "O259", "bonds_angstrom": {"Zr260": 1.904, "Hf253": 1.971}, "bond_angles_degrees": [133.8], "iao_charge": -0.71, "iao_charge_in_the_clean_stack": -0.86}], "distances_across_the_defect_angstrom": {"Si189–Si138": 2.38}, "new_bonds_angstrom": {"Si138–Si189": 2.38, "O163–Si189": 1.7}, "broken_bonds_angstrom": {"Si189–O259": 3.16}, "largest_move_of_a_host_atom_angstrom": {"within 5 Å": 1.21, "beyond": 0.37}, "localised_orbitals": [{"eV": -2.97, "spin": "both", "filling": 1.0, "share_on_the_near_atoms": 0.71, "largest_shares": {"Si189": 0.19, "Si138": 0.14, "O164": 0.14, "O289": 0.07}}], "included_correction_for_periodic_images_eV": 0.0, "near_atoms_angstrom": {"Si189": [0.95, -0.37, 0.42], "Si138": [-1.33, 0.11, -0.1], "O156": [2.02, 0.27, -0.59], "O289": [-1.21, 1.08, -1.38], "O164": [-1.78, 0.79, 1.29], "O121": [1.41, -0.08, 1.96], "O163": [1.26, -2.02, 0.67], "O201": [-2.41, -1.08, -0.45], "O252": [-1.2, -2.48, 1.52], "Si269": [0.06, -3.12, 0.65], "O259": [1.07, 2.49, 1.77], "Si251": [-1.14, 2.36, -2.33], "O242": [-0.17, -3.47, -0.91], "Si254": [3.64, 0.3, -0.88], "O237": [0.16, 3.24, -1.93], "Hf253": [1.24, 1.43, 3.42], "Hf140": [-3.16, -2.25, 0.93], "Zr260": [0.72, 4.33, 1.41]}}, "change of HSE06's formation energy in a cell of twice the area, eV": 0.08, "higher_forms_without_the_electronic_search": {"HSE06": [{"eV_higher": 0.12, "net_spin_moment_mu_B": 0, "new_bonds_angstrom": {"Si138–Si189": 2.4}}], "r²SCAN": [{"eV_higher": 0.14, "net_spin_moment_mu_B": 0, "new_bonds_angstrom": {"Si138–Si189": 2.39}}, {"eV_higher": 1.51, "net_spin_moment_mu_B": 0, "new_bonds_angstrom": {"O121–Hf239": 2.61, "Si138–O241": 1.65, "O156–Hf239": 1.97}, "broken_bonds_angstrom": {"O156–Si189": 3.16, "Hf239–O241": 4.13}}]}}], "to_add_to_HSE06's_formation_energies_eV": {"with O from amorphous SiO₂ that is in equilibrium with the element Si": -4.29}, "charges_tried_and_not_held": {"r²SCAN": {"+2": "a hole lay in the stack's own filled states, wholly or in part"}}, "agreement_of_the_functionals": {"formation_energies_of_one_sign": "1 of 1"}, "run_times": ["r²SCAN relaxation in our DFT code, 10 runs (288 to 289 atoms): 153 to 535 s each on 16 vCPUs (AMD EPYC, AMD EPYC 9755, Intel Xeon, Intel Xeon 6975P-C, Intel Xeon Platinum 8488C).", "search of the defect's forms with the learned potential PET-MAD, 2 runs (288 atoms): 421 to 536 s each on 16 vCPUs (AMD EPYC).", "r²SCAN single point with a search for lower states in our DFT code, 2 runs (288 to 289 atoms): 189 to 272 s each on 32 vCPUs (AMD EPYC).", "r²SCAN rough single points on the proposed forms in our DFT code, 2 runs (288 atoms): 132 to 138 s each on 16 vCPUs (AMD EPYC, Intel Xeon).", "relaxations with a learned potential, and not DFT, 2 runs (288 atoms): 10 to 12 s each on one shared H100.", "HSE06 relaxation in our DFT code, 3 runs (288 to 289 atoms): 411 to 627 s each on 32 vCPUs (AMD EPYC, AMD EPYC 9755).", "HSE06 single point with a search for lower states in our DFT code, 2 runs (288 to 289 atoms): 1,316 to 2,384 s each on 32 vCPUs (AMD EPYC, AMD EPYC 9755).", "HISS single point with a search for lower states in our DFT code, 2 runs (288 to 289 atoms): 1,552 to 1,825 s each on 32 vCPUs (AMD EPYC).", "TASK single point with a search for lower states in our DFT code, 2 runs (288 to 289 atoms): 173 to 316 s each on 32 vCPUs (AMD EPYC).", "HSE06 relaxation in our DFT code (578 atoms): 70 s on one H200.", "HSE06 relaxation in our DFT code (577 atoms): 67 s on one H100."]}